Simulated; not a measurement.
{"formula": "Tl2PdCr2S6", "space_group": "C2/m", "property": "refractive index and optical absorption", "method": {"name": "r²SCAN by independent particles, moved to HSE06's gap, without excitons, local fields, phonons or spin–orbit coupling", "program": "dft", "known_error": "We have no test on magnets, and in our tests on 54 other crystals with direct gaps over 1.2 eV, it missed the refractive index measured below the gap by 3% on average."}, "notes": ["In a magnet one shift for all transitions is crude, and those within an ion's own shell, which colour many such crystals, are missing. If p, d or f levels of Tl form a band edge, spin–orbit coupling mixes them, which can brighten a weak or forbidden transition, though not one that parity forbids, and can shrink the spread between polarisations.", "Spin–orbit coupling, which is left out, narrows the band gap by an estimated 0.06 eV, and may move the onsets by as much.", "HSE06 can open a false gap in a magnetic chalcogenide, pnictide or intermetallic compound of V, Cr, Fe, Co or Ni that is really a metal, or make a real gap far too wide: in one of our tests three times the measured one.", "The onsets share the error of HSE06's gap. In our tests on 44 magnetic insulators of 3d metals, HSE06 missed the measured gap, mostly an edge of absorption, by 0.7 eV on average, and was usually too wide.", "The remaining notes are on the crystal's structure and ground state.", "r²SCAN can choose the wrong magnetic order, or give one to a crystal that really has none."], "caution": "The crystal's structure or ground state is in some doubt; see the notes after the results.", "values": {"refractive_index_at_long_wavelengths": 3.53, "electronic_permittivity": 12.5, "refractive_index_at_589_nm": 3.31, "refractive_index_at_589_nm_by_polarisation": {"at 45° from c": 2.86, "along b": 3.1, "at 29° from a": 3.94}, "birefringence_at_long_wavelengths": 0.338, "birefringence_at_589_nm": 1.079, "abbe_number": null, "onset_of_direct_absorption_at_1_per_μm_eV": 1.07, "onset_above_band_gap_eV": 0.19, "onset_of_direct_absorption_at_10_per_μm_eV": 1.38, "direct_absorption_at_589_nm_per_μm": 29, "efficiency_of_an_ideal_solar_cell_0.5_μm_thick_by_direct_absorption_percent": 24.8}, "structure": {"cell": {"a": 6.128, "b": 10.636, "c": 7.702, "beta": 105.94}, "sites": [["Tl", "4g", 0, 0.1704, 0], ["Pd", "2c", 0, 0, 0.5], ["Cr", "4h", 0, 0.3329, 0.5], ["S", "4i", 0.2713, 0, 0.3242], ["S", "8j", 0.2265, 0.1658, 0.6728]], "relaxed_in": "r²SCAN", "starting_structure": "a calculated one from the Alexandria database"}, "ground_state": {"method": "r²SCAN", "program": "dft", "energy_above_hull_meV_per_atom": 29, "magnetic_order": "antiferromagnetic"}, "notes_on_the_results": {"notes": ["Every transition is moved up by 0.35 eV, which makes the least direct gap 0.90 eV, as in HSE06. The band gap in HSE06 is 0.87 eV, and without phonons nothing is absorbed between the two.", "The transition across r²SCAN's least direct gap is forbidden or nearly so: its Kane energy 2|p|²/m is under 0.01 eV. The first transition at that point whose mean Kane energy is 1 eV or more lies 1.26 eV higher.", "Some polarisation reaches 1 per μm at 1.04 eV, and at 1.16 eV all of them do, a spread of 0.12 eV. The first polarisation lies at 28° from c and the last along b, 90° apart.", "Up to 8 eV, the mean ε₂, smoothed by 0.1 eV, has peaks of 11 at 1.7 eV and 11 at 3.6 eV.", "Light of 589 nm lies above the direct gap, so the index there is the real part of a complex one, which we haven't tested and which can change fast with the wavelength. The mean index doesn't rise from 656 nm to 486, where it is 3.37 and 3.25, so it has no Abbe number.", "Sunlight (AM1.5G) offers 52.1 mA/cm² above the band gap of 0.87 eV, of which a film 500 nm thick on a mirror, with no reflection at its front, absorbs 46.0. With only the radiative loss of a perfect absorber with that gap, a film's efficiency would be 24.8%.", "The remaining notes are on the crystal's structure and ground state.", "Without a U, the gap in r²SCAN of a compound with moments on an open d shell can be several times too narrow."]}, "run_times": {"this_property": ["HSE06 single point with band energies (22 atoms, 20 k-points, bands at 9 k-points, spin-polarised): 2.1 min on 16 vCPUs (Intel Xeon).", "HSE06 single point with band energies (22 atoms, 20 k-points, bands at 9 k-points, spin-polarised): 94 s on 32 vCPUs (Intel Xeon).", "PBEsol+U single point, 6 runs (22 atoms, 6 k-points, spin-polarised): 19 to 66 s each on 4 vCPUs (Intel Xeon), summing to 3.0 min.", "PBEsol+U search for the lowest filling of the orbitals (22 atoms, 6 k-points, spin-polarised, light settings): 25 s on 4 vCPUs (Intel Xeon).", "r²SCAN single point with independent-particle optics (22 atoms, 80 k-points, 40-point k-mesh for the optics, 229 bands, k·p interpolation between the k-points, spin-polarised): 2.7 min on 16 vCPUs (Intel Xeon).", "r²SCAN single point with independent-particle optics (22 atoms, 80 k-points, 1 k-point for the optics, 62 empty bands, spin-polarised): 71 s on 16 vCPUs (Intel Xeon).", "Together these used 2.7 vCPU-hours."]}}